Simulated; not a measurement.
{"formula": "Nb2RhAl3", "space_group": "P6_3/mmc", "property": "optical response and colour of a metal", "method": {"name": "r²SCAN", "program": "dft", "known_error": "In our tests on 21 metals, its reflectance near 633 nm missed the measured one by 4 percentage points in the median, but by 19 to 28 in copper, TiN and AuAl₂, and in an earlier test by 38 in VN."}, "notes": ["The spectrum is that of independent particles, without local fields or spin–orbit coupling. The free electrons' damping isn't calculated, but taken as 0.1 eV. The transitions between bands are smeared by 0.1 eV, and their lifetimes, which would smooth peaks and dips, are left out.", "A reflectance is a flat surface's at normal incidence, and the colour is that of its mirror reflection in daylight. They and ε are means over polarisations. The film is free-standing and has that mean ε, and the sunlight is AM1.5G. The sphere is far smaller than the wavelength, and a value for a range is a mean over photon energy. The dip is the lowest clear local minimum from 390 to 750 nm, and its place is only rough.", "The lowest plasmon is taken as the first energy at which ε₁ rises through zero with an ε₂ under 2, or under 5 if that zero is sharp. The strongest peak of energy loss can lie far higher. Over 8 eV ε₁ often grazes zero, so the plasmon can be many eV wide, and another zero could have counted. Its energy hasn't been tested against measurement."], "values": {"unscreened_plasma_energy_of_free_electrons_eV": 3.3, "least_unscreened_plasma_energy_over_polarisations_eV": 2.93, "polarisation_of_plasmon_and_onset": "along c", "lowest_plasmon_eV": 19.95, "interband_onset_eV": null, "reflectance_percent": {"450 nm": 52, "550 nm": 49, "633 nm": 53, "650 nm": 54}, "permittivity_at_633_nm": {"ε1": 0.22, "ε2": 20}, "dip_in_reflectance": {"wavelength_nm": 560, "reflectance_percent": 49}, "interband_ε2": {"0.5 eV": 53, "0.75 eV": 48, "1 eV": 45, "1.25 eV": 41, "1.5 eV": 24, "2 eV": 19, "3 eV": 15, "5 eV": 8.0}, "colour_CIELAB": {"L*": 76, "a*": 1, "b*": -2, "C*": 2}, "sunlight_absorbed_by_an_opaque_piece_percent": 42, "daylight_through_a_10_nm_film_percent": 23, "width_of_hyperbolic_range_eV": 0.0, "absorption_of_a_small_sphere_in_water_um2_per_um3": {"400 to 700 nm": 14, "700 to 1350 nm": 4.9}, "mean_interband_ε2_from_800_to_2500_nm": 42}, "structure": {"cell": {"a": 5.203, "c": 7.885}, "sites": [["Nb", "4f", "1/3", "2/3", 0.0724], ["Rh", "2a", 0, 0, 0], ["Al", "6h", 0.8307, 0.6614, 0.25]], "relaxed_in": "r²SCAN", "starting_structure": "a calculated one from the Open Quantum Materials Database"}, "ground_state": {"method": "r²SCAN", "program": "dft", "energy_above_hull_meV_per_atom": 0, "magnetic_order": "none"}, "notes_on_the_results": {"notes": ["The free electrons' plasma energy is 3.30 eV (2.9 across c and 3.9 along c). The plasmon is given for light polarised along c, where the crystal conducts best. That polarisation's ε₁ first rises through zero at 1.08 eV, but with an ε₂ of 47 that is too damped to count as a plasmon. The lowest zero that is sharp, or has little loss, is the plasmon at 19.95 eV.", "Up to 8 eV, the mean ε₂ of the transitions between bands has a local peak of 9.4 at 5.6 eV. For light polarised along c, the ε₂ of the transitions between bands is already over 1 at 0.3 eV, the lowest energy that is looked at, so no onset is given. A clear window, in which it stays under 1 just above the plasmon, is looked for only where the plasmon lies under 5 eV.", "At 633 nm, by axis, ε is 0.54 + 16i across c and −0.42 + 28i along c. Depending on the polarisation, it reflects 50% across c and 59% along c, a contrast of 9 points.", "The absorption of a small sphere of it in water has no strong, clear peak between 0.5 and 5 eV, but rises to 54 μm² per μm³ by 5 eV. The sphere's plasmon needs ε₁ near −3.5 and a small ε₂.", "From 4.40 eV to 6.08 eV, ε₁ is negative for one polarisation and positive for another, and that is the widest of several such stretches. But to count as hyperbolic it has to be larger in size than ε₂ in both, and no such range is 0.05 eV wide. Within that stretch it comes nearest at 5.11 eV, where ε is 1.7 + 7.3i across c and −2.0 + 8.5i along c."]}, "run_times": {"this_property": ["r²SCAN single point with independent-particle optics (12 atoms, 486 k-points, 87 empty bands): 18 min on 4 vCPUs (AMD EPYC)."]}}